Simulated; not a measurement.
{"formula": "Ca7SnGe2N2", "space_group": "Cmmm", "property": "plasma frequency and Fermi velocity", "method": {"name": "r²SCAN", "program": "The DFT code and BoltzTraP2 26.3.1", "known_error": "In our tests on 28 metals, its plasma frequencies missed the measured ones by 13% in the median and were mostly too high, most of all in the magnets Fe and FeSn, at 1.7 and 2.6 times the measured."}, "notes": ["BoltzTraP2 interpolated the bands from 890 irreducible k-points. The sums over the Fermi surface are at 300 K, without spin–orbit coupling. The plasma frequency is Drude's, unscreened. All electrons are taken to have one mean free path λ, which isn't calculated. Correlations that make electrons heavier are left out."], "values": {"plasma_frequency_eV": 1.93, "rms_fermi_velocity_1e5_m_per_s": 3.99, "resistivity_times_mean_free_path_1e-16_ohm_m2": 58.2, "lowest_plasma_frequency_eV": 0.52, "highest_plasma_frequency_eV": 2.72, "resistivity_times_mean_free_path_along_best_axis_1e-16_ohm_m2": 30.7, "resistivity_times_mean_free_path_along_worst_axis_1e-16_ohm_m2": 541}, "structure": {"cell": {"a": 4.781, "b": 23.637, "c": 4.848}, "sites": [["Ca", "2a", 0, 0, 0], ["Ca", "4i", 0, 0.2017, 0], ["Ca", "4i", 0, 0.3994, 0], ["Ca", "4j", 0, 0.0992, 0.5], ["Sn", "2c", 0.5, 0, 0.5], ["Ge", "4j", 0, 0.2853, 0.5], ["N", "4i", 0, 0.1062, 0]], "relaxed_in": "r²SCAN", "starting_structure": "a calculated one from the Open Quantum Materials Database"}, "ground_state": {"method": "r²SCAN", "program": "dft", "energy_above_hull_meV_per_atom": 13, "magnetic_order": "none"}, "notes_on_the_results": {"notes": ["The plasma frequency is 2.72 eV along a, 1.87 along c and 0.52 along b, with a root mean square of 1.93. On their own k-mesh, these sums have 0.20 states per eV and atom at the Fermi level.", "The resistivity times λ is 30.7 × 10⁻¹⁶ Ω m² along a, 58.1 along c and 541 along b, with a harmonic mean of 58.2."]}, "run_times": {"this_property": ["r²SCAN single point with band energies, 7 runs (12 atoms, 160 k-points): from 12 s (bands at 135 k-points) to 26 s (bands at 890 k-points) on 16 vCPUs (AMD EPYC), summing to 2.0 min.", "BoltzTraP2, band interpolation and Boltzmann transport, 4 runs (12 atoms): from 2 s (4 bands, 65 irreducible k-points) to 6 s (5 bands, 890 irreducible k-points) on 4 vCPUs (AMD EPYC), summing to 13 s.", "Together these used 33 vCPU-minutes."]}}